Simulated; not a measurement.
{"formula": "BaV2F8", "space_group": "C2/m", "property": "altermagnetism and spin splitting", "method": {"name": "r²SCAN+U (U = 1 eV on V)", "program": "dft", "known_error": "Its classing of a given order agreed with a second analysis for all 137 antiferromagnets in our tests, so it is as sure as the calculated order and structure."}, "notes": ["The remaining notes are on the crystal's structure and ground state.", "In our tests on five chlorides and bromides, the gap in r²SCAN with a U was up to 1.5 eV too narrow. We have tested no fluoride, whose gap may be several eV too narrow.", "r²SCAN+U can choose the wrong magnetic order, or give one to a crystal that really has none.", "With a U, an order of the d orbitals can distort a crystal far more than it really does."], "values": {"is_altermagnet": false, "largest_spin_moment_within_a_sphere_μB": 1.5}, "structure": {"cell": {"a": 9.157, "b": 8.989, "c": 3.964, "beta": 114.57}, "sites": [["Ba", "2a", 0, 0, 0], ["V", "4h", 0, 0.3275, 0.5], ["F", "4g", 0, 0.3195, 0], ["F", "4i", 0.3494, 0, 0.3429], ["F", "8j", 0.1496, 0.1698, 0.6453]], "relaxed_in": "r²SCAN+U (U = 1 eV on V)", "starting_structure": "a calculated one from the Alexandria database"}, "ground_state": {"method": "r²SCAN+U", "program": "dft", "energy_above_hull_meV_per_atom": 64, "magnetic_order": "antiferromagnetic"}, "notes_on_the_results": {"notes": ["In the calculated order, spins are parallel out to 3.10 Å, and opposed in all of the V–V pairs at 3.96 Å and in none at 4.79 Å. The real crystal's pattern can be another.", "It isn't an altermagnet, since a translation takes one spin's atoms to the other's, which makes the two spins' bands the same at every k-point. None of the orders that were searched is one.", "The remaining notes are on the crystal's structure and ground state.", "The crystal's relaxation began in space group Immm with 11 atoms in the primitive cell, and didn't keep that symmetry."]}}